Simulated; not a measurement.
{"formula": "Au(SeH)Se", "space_group": "C2/m", "property": "plasma frequency and Fermi velocity", "method": {"name": "r²SCAN+rVV10", "program": "The DFT code and BoltzTraP2 26.3.1", "known_error": "In our tests on 28 metals, its plasma frequencies missed the measured ones by 13% in the median and were mostly too high, most of all in the magnets Fe and FeSn, at 1.7 and 2.6 times the measured."}, "notes": ["BoltzTraP2 interpolated the bands from 2573 irreducible k-points. The sums over the Fermi surface are at 300 K, without spin–orbit coupling. The plasma frequency is Drude's, unscreened. All electrons are taken to have one mean free path λ, which isn't calculated. Correlations that make electrons heavier are left out."], "caution": "Some of these results are doubtful; see the notes after them.", "structure": {"cell": {"a": 12.367, "b": 3.694, "c": 7.534, "beta": 109.41}, "sites": [["Au", "4i", -0.0014, 0, 0.2645], ["H", "4i", 0.3638, 0, 0.8926], ["Se", "4i", 0.3578, 0, 0.6884], ["Se", "4i", 0.3582, 0, 0.2027]], "relaxed_in": "r²SCAN+rVV10", "starting_structure": "a calculated one, made by putting other elements into a structure from the Materials Project or the Crystallography Open Database and relaxing it with the learned potential PET-OMat"}, "values": {"plasma_frequency_eV": 0.51, "rms_fermi_velocity_1e5_m_per_s": 2.37, "resistivity_times_mean_free_path_1e-16_ohm_m2": 521, "lowest_plasma_frequency_eV": 0.31, "highest_plasma_frequency_eV": 0.62, "resistivity_times_mean_free_path_along_best_axis_1e-16_ohm_m2": 375, "resistivity_times_mean_free_path_along_worst_axis_1e-16_ohm_m2": 923}, "ground_state": {"method": "r²SCAN+rVV10", "program": "dft", "energy_above_hull_meV_per_atom": 35, "magnetic_order": "none"}, "notes_on_the_results": {"notes": ["The plasma frequency is 0.62 eV along b, 0.55 at 5° from a and 0.31 at 5° from the normal to the ab plane, with a root mean square of 0.51. On their own k-mesh, these sums have 0.036 states per eV and atom at the Fermi level.", "The resistivity times λ is 375 × 10⁻¹⁶ Ω m² along b, 500 at 4° from a and 923 at 4° from the normal to the ab plane, with a harmonic mean of 521.", "In this method it has few carriers, whose number rests on a slight overlap of the bands, so these figures are only rough.", "The remaining notes are on the crystal's structure and ground state.", "The crystal's relaxation moved far from the starting structure.", "The ground state's bands, in r²SCAN+rVV10, touch or overlap only slightly, and that functional can close a real gap."]}, "run_times": {"this_property": ["r²SCAN+rVV10 single point with band energies, 8 runs (8 atoms, 144 k-points): from 5 s (bands at 320 k-points) to 25 s (bands at 1,287 k-points) on 16 vCPUs, summing to 2.0 min.", "BoltzTraP2, band interpolation and Boltzmann transport, 4 runs (8 atoms, 3 bands): from 3 s (138 irreducible k-points) to 52 s (2,573 irreducible k-points) on 4 vCPUs (AMD EPYC), summing to 69 s.", "Together these used 37 vCPU-minutes."]}}